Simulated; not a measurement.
{"material": "amorphous Ga₂Ti₂O₇ on monolayer WS₂", "family": "amorphous insulators on monolayer channels", "design": {"channel": "WS2", "host": "Ga", "guest": "Ti", "share": 0.5, "nitrogen": 0}, "what": "one cell of amorphous Ga₂Ti₂O₇", "formula": "Ga20Ti20O70", "method": "Quenched from the melt with the learned potential PET-MAD, which also gave the vibrations, and relaxed with its cell in r²SCAN (our DFT code). The gap with vibrations is from one snapshot, so its difference from the gap at rest is noisy. A gap is at Γ. It passes over one filled level for every 20 anions, and up to as many empty ones that are spread over fewer than ten atoms. The optical permittivity is from r²SCAN in VASP.", "check_against_measurements": {"summary": "This method failed its check, against 20 barriers for holes by photoemission on MoS₂ and WS₂ of one or more layers. A change of insulator was 1.31 eV off (root mean square), where 0.5 was allowed and predicting no change gives 1.28. The values were 1.0 eV off, and the worst, one each of TiO₂ and ZnO, 2.5 eV. Three changes of channel on silica were 0.95 eV off, against 0.57. Six conduction edges by internal photoemission were from 0.4 eV too low to 1.4 eV too high. These figures are from before hydrogen was tethered to the anions in the melt. The channel's gap, which the barrier for electrons subtracts, is unchecked, as are the density, the permittivity and the bonds.", "properties": {}}, "caveats": ["By our own rule, a cell is partly crystallised if its cations' strongest Bragg peak is over half a perfect crystal's. Glassy ones have 0.15 to 0.4 of it, and some lie between.", "The hybrid's gaps of these glasses can miss those of real films by about 2 eV either way. Silica's is 9.9 eV against a measured 8.9 (Afanas'ev and Stesmans, 2000)."], "quench_ps": 14.7, "partly_crystallised": false, "density_g_cm3": 3.934, "optical_permittivity_zz": 3.951, "gap_ev": {"r2scan": 3.601, "hse06": 4.855, "dielectric_dependent_pbe0": 5.656, "dielectric_dependent_pbe0_with_vibrations": 5.431}, "cations": {"Ga": {"anions_around": 4.35, "median_bond_angstrom": 1.868}, "Ti": {"anions_around": 5.2, "median_bond_angstrom": 1.898}}, "largest_force_left_ev_angstrom": 0.043, "structure_from_learned_potential": {"lattice_angstrom": [[11.383, 0.0, 0.0], [0.0, 11.383, 0.0], [0.0, 0.0, 11.383]], "sites_fractional": [["O", 0.2134, 0.4566, 0.1806], ["Ga", 0.7934, 0.2495, 0.7272], ["O", 0.677, 0.6478, 0.6602], ["O", 0.2496, 0.041, 0.4075], ["Ga", 0.9945, 0.0961, 0.147], ["O", 0.4661, 0.5337, 0.6889], ["Ga", 0.8446, 0.4005, 0.9209], ["O", 0.4344, 0.4079, 0.4243], ["O", 0.825, 0.0298, 0.5402], ["Ti", 0.9258, 0.5616, 0.3818], ["O", 0.1615, 0.2945, 0.8322], ["Ti", 0.5373, 0.6107, 0.3089], ["O", 0.6278, 0.9308, 0.0905], ["Ti", 0.1132, 0.2725, 0.9755], ["O", 0.7408, 0.0189, 0.9129], ["O", 0.8248, 0.5298, 0.0177], ["O", 0.2648, 0.9191, 0.905], ["Ti", 0.3429, 0.9787, 0.7727], ["Ga", 0.3121, 0.2858, 0.7748], ["O", 0.233, 0.8157, 0.5119], ["O", 0.7516, 0.9131, 0.3321], ["Ga", 0.2423, 0.1447, 0.1787], ["Ga", 0.887, 0.9599, 0.4026], ["O", 0.6234, 0.1571, 0.2026], ["Ti", 0.3518, 0.4103, 0.2861], ["O", 0.2101, 0.4175, 0.3929], ["O", 0.352, 0.1325, 0.826], ["O", 0.0947, 0.2341, 0.1851], ["Ga", 0.5911, 0.9119, 0.3873], ["Ti", 0.4197, 0.2931, 0.0257], ["O", 0.296, 0.3427, 0.6196], ["O", 0.6367, 0.5309, 0.4079], ["Ti", 0.4625, 0.3195, 0.5637], ["O", 0.4733, 0.1808, 0.4997], ["O", 0.2783, 0.7664, 0.0644], ["Ti", 0.7866, 0.8825, 0.0002], ["O", 0.9062, 0.6614, 0.7177], ["Ti", 0.7593, 0.7437, 0.7667], ["O", 0.3679, 0.6223, 0.9109], ["Ti", 0.2249, 0.6328, 0.1594], ["O", 0.0603, 0.4428, 0.6366], ["Ga", 0.3958, 0.1086, 0.3811], ["Ti", 0.532, 0.1414, 0.8171], ["O", 0.2679, 0.2377, 0.0396], ["O", 0.6665, 0.1426, 0.7093], ["O", 0.6139, 0.3938, 0.5805], ["O", 0.4515, 0.3748, 0.1516], ["Ti", 0.5371, 0.0444, 0.1345], ["Ti", 0.9253, 0.2084, 0.4572], ["O", 0.3498, 0.7961, 0.7344], ["O", 0.5887, 0.7661, 0.3127], ["O", 0.0358, 0.9008, 0.6798], ["O", 0.8932, 0.9785, 0.0697], ["Ga", 0.7301, 0.3883, 0.4707], ["O", 0.2525, 0.5922, 0.5935], ["O", 0.0517, 0.613, 0.4584], ["O", 0.7684, 0.26, 0.9024], ["O", 0.47, 0.6741, 0.4972], ["O", 0.6123, 0.596, 0.1672], ["O", 0.7522, 0.8814, 0.7021], ["O", 0.2596, 0.0145, 0.6433], ["O", 0.8549, 0.6874, 0.3331], ["O", 0.029, 0.1389, 0.9726], ["Ga", 0.9436, 0.0275, 0.6611], ["O", 0.8329, 0.2757, 0.5716], ["O", 0.5646, 0.9408, 0.5366], ["Ga", 0.4691, 0.518, 0.8485], ["Ti", 0.1629, 0.9856, 0.5213], ["Ga", 0.0084, 0.7786, 0.78], ["O", 0.3859, 0.5764, 0.2608], ["O", 0.4815, 0.2701, 0.7274], ["O", 0.0303, 0.8916, 0.4239], ["O", 0.8615, 0.1993, 0.1037], ["O", 0.1356, 0.7038, 0.8351], ["O", 0.4896, 0.0011, 0.3016], ["Ga", 0.9753, 0.5259, 0.0871], ["Ti", 0.3407, 0.7187, 0.5894], ["Ga", 0.7427, 0.7693, 0.2537], ["Ti", 0.6805, 0.6167, 0.0218], ["O", 0.3879, 0.3821, 0.896], ["O", 0.7843, 0.2876, 0.3589], ["O", 0.5062, 0.9901, 0.7738], ["O", 0.8353, 0.4142, 0.7604], ["O", 0.6743, 0.7397, 0.9075], ["O", 0.9682, 0.4763, 0.2432], ["O", 0.525, 0.1699, 0.9836], ["O", 0.1418, 0.0125, 0.1537], ["O", 0.3333, 0.2263, 0.2847], ["Ga", 0.7717, 0.1906, 0.2335], ["Ga", 0.2543, 0.9261, 0.0703], ["Ga", 0.1157, 0.7539, 0.416], ["Ti", 0.1887, 0.451, 0.5524], ["O", 0.3655, 0.034, 0.1177], ["O", 0.0889, 0.6306, 0.0772], ["O", 0.0147, 0.3199, 0.4118], ["O", 0.7819, 0.7491, 0.1034], ["O", 0.6071, 0.5122, 0.9292], ["O", 0.0378, 0.1032, 0.5401], ["Ga", 0.098, 0.3718, 0.2757], ["Ga", 0.9179, 0.5101, 0.6589], ["O", 0.1823, 0.7164, 0.2788], ["O", 0.9974, 0.3942, 0.9888], ["Ga", 0.6766, 0.0019, 0.627], ["Ti", 0.854, 0.121, 0.9451], ["Ti", 0.2763, 0.7441, 0.8853], ["Ti", 0.5741, 0.5682, 0.5769], ["O", 0.904, 0.1325, 0.7744], ["O", 0.9098, 0.0986, 0.311], ["O", 0.8846, 0.8151, 0.8822], ["O", 0.8445, 0.5018, 0.51]]}, "structure_after_r2scan": {"lattice_angstrom": [[11.361, 0.307, -0.096], [0.307, 11.398, -0.071], [-0.096, -0.071, 11.327]], "sites_fractional": [["O", 0.2143, 0.4569, 0.1819], ["Ga", 0.7887, 0.2485, 0.7215], ["O", 0.6786, 0.6374, 0.6619], ["O", 0.2524, 0.0484, 0.4048], ["Ga", 0.9973, 0.0953, 0.1452], ["O", 0.4674, 0.5272, 0.6866], ["Ga", 0.8303, 0.4016, 0.9202], ["O", 0.4307, 0.4104, 0.4339], ["O", 0.8233, 0.0209, 0.5425], ["Ti", 0.9264, 0.5632, 0.3855], ["O", 0.1574, 0.2922, 0.8314], ["Ti", 0.5346, 0.6157, 0.3072], ["O", 0.6319, 0.9342, 0.0918], ["Ti", 0.1081, 0.2675, 0.9729], ["O", 0.742, 0.0201, 0.9143], ["O", 0.8205, 0.5331, 0.0172], ["O", 0.2782, 0.9216, 0.9067], ["Ti", 0.3498, 0.9789, 0.7721], ["Ga", 0.3089, 0.2923, 0.7777], ["O", 0.2354, 0.8164, 0.5012], ["O", 0.7481, 0.9171, 0.3278], ["Ga", 0.2444, 0.1466, 0.1781], ["Ga", 0.8832, 0.9598, 0.4003], ["O", 0.6216, 0.1607, 0.207], ["Ti", 0.3514, 0.4153, 0.291], ["O", 0.2081, 0.4231, 0.3943], ["O", 0.3554, 0.1363, 0.8187], ["O", 0.0934, 0.2364, 0.1809], ["Ga", 0.5914, 0.9154, 0.3885], ["Ti", 0.4139, 0.2982, 0.0295], ["O", 0.2978, 0.3498, 0.6242], ["O", 0.6336, 0.527, 0.4047], ["Ti", 0.4666, 0.3241, 0.5722], ["O", 0.4721, 0.1833, 0.5086], ["O", 0.2717, 0.7647, 0.0645], ["Ti", 0.7915, 0.8842, 0.0044], ["O", 0.9078, 0.6541, 0.7234], ["Ti", 0.7569, 0.7374, 0.7685], ["O", 0.3924, 0.6327, 0.9122], ["Ti", 0.217, 0.6308, 0.1538], ["O", 0.0636, 0.4434, 0.6373], ["Ga", 0.3955, 0.1168, 0.3865], ["Ti", 0.5343, 0.1411, 0.8189], ["O", 0.2663, 0.2397, 0.0393], ["O", 0.6653, 0.1416, 0.7073], ["O", 0.6203, 0.3898, 0.5798], ["O", 0.4515, 0.376, 0.1568], ["Ti", 0.5376, 0.0493, 0.1368], ["Ti", 0.9324, 0.2095, 0.4516], ["O", 0.3549, 0.7986, 0.7316], ["O", 0.5876, 0.769, 0.3153], ["O", 0.0341, 0.8903, 0.6854], ["O", 0.9009, 0.9726, 0.0709], ["Ga", 0.7328, 0.3893, 0.4662], ["O", 0.2514, 0.5996, 0.5981], ["O", 0.0519, 0.6137, 0.4649], ["O", 0.763, 0.2603, 0.8985], ["O", 0.4696, 0.6738, 0.4967], ["O", 0.6049, 0.6023, 0.163], ["O", 0.7463, 0.8724, 0.7025], ["O", 0.2586, 0.0102, 0.6421], ["O", 0.8504, 0.6904, 0.3394], ["O", 0.0295, 0.1334, 0.9708], ["Ga", 0.9473, 0.0225, 0.6583], ["O", 0.8351, 0.2715, 0.5671], ["O", 0.562, 0.943, 0.5379], ["Ga", 0.4754, 0.5093, 0.8472], ["Ti", 0.1688, 0.9859, 0.513], ["Ga", 0.0076, 0.7706, 0.7841], ["O", 0.3832, 0.5791, 0.2645], ["O", 0.4855, 0.279, 0.7386], ["O", 0.0308, 0.8939, 0.4227], ["O", 0.8583, 0.1952, 0.1012], ["O", 0.1466, 0.704, 0.8356], ["O", 0.4906, 0.0098, 0.3026], ["Ga", 0.9719, 0.5244, 0.0846], ["Ti", 0.3409, 0.7201, 0.5884], ["Ga", 0.7381, 0.7715, 0.2509], ["Ti", 0.6731, 0.6198, 0.0177], ["O", 0.3783, 0.3916, 0.9005], ["O", 0.7915, 0.2942, 0.3505], ["O", 0.5125, 0.9882, 0.7767], ["O", 0.8344, 0.4095, 0.7584], ["O", 0.6662, 0.7368, 0.9039], ["O", 0.9697, 0.4816, 0.2432], ["O", 0.5215, 0.1726, 0.9864], ["O", 0.1472, 0.0141, 0.1576], ["O", 0.3323, 0.2318, 0.2849], ["Ga", 0.7705, 0.1904, 0.2318], ["Ga", 0.2591, 0.9254, 0.0723], ["Ga", 0.1114, 0.7509, 0.4174], ["Ti", 0.1893, 0.4603, 0.5541], ["O", 0.3671, 0.0341, 0.1155], ["O", 0.0848, 0.6229, 0.065], ["O", 0.0217, 0.3163, 0.4097], ["O", 0.7795, 0.7462, 0.1017], ["O", 0.6177, 0.5007, 0.9254], ["O", 0.037, 0.0989, 0.5408], ["Ga", 0.1007, 0.3724, 0.2754], ["Ga", 0.9157, 0.5038, 0.6613], ["O", 0.164, 0.7099, 0.2738], ["O", 0.9882, 0.3881, 0.9886], ["Ga", 0.6774, 0.9993, 0.6271], ["Ti", 0.8537, 0.1205, 0.941], ["Ti", 0.2857, 0.7472, 0.8839], ["Ti", 0.574, 0.5639, 0.5772], ["O", 0.9017, 0.1283, 0.7721], ["O", 0.9102, 0.0965, 0.3103], ["O", 0.8821, 0.8063, 0.8868], ["O", 0.8461, 0.4995, 0.5089]]}, "run_times": ["r²SCAN and HSE06 on the channel in our DFT code, 2 runs (3 to 12 atoms): 22 to 28 s each on 16 vCPUs (AMD EPYC, Intel Xeon).", "melt, quench and vibrations of the glass with PET-MAD, 6 runs (110 atoms): 2,395 to 4,242 s each on 4 vCPUs (AMD EPYC).", "r²SCAN relaxation of the glass in our DFT code, 6 runs (110 atoms): 220 to 949 s each on 16 vCPUs (AMD EPYC, Intel Xeon).", "levels of the glass in our DFT code, once with HSE06 and twice with dielectric-dependent PBE0, 6 runs (110 atoms): 337 to 811 s each on 16 vCPUs (AMD EPYC, Intel Xeon).", "melt and quench of the film with PET-MAD, 16 runs (133 atoms): 2,153 to 2,574 s each on 4 vCPUs (AMD EPYC).", "relaxation of the sheet on the film with PET-MAD and D3, 16 runs (169 atoms): 456 to 1,053 s each on 4 vCPUs (AMD EPYC).", "r²SCAN+rVV10 relaxation of the stack in our DFT code, 16 runs (169 atoms): 63 to 134 s each on 16 vCPUs (AMD EPYC, Intel Xeon)."]}